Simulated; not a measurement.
{"property": "migration barrier of a dopant or an impurity", "host": "Al", "host_structure": "fcc", "guest": "Zn", "defect": "Zn on a site of Al, paired with a vacancy of Al", "definition": "The highest point of the lowest path that was found on which the guest can travel without end in at least one direction, counted from the defect's lowest form (a form is a relaxed local minimum). As for diffusion in equilibrium, the path needn't pass through that form, though a guest that starts there has to get out of it first. Only paths on which the vacancy stays within 4.0 Å of the guest's site count, so the path has any way that the vacancy needs round the guest as well as their exchange. It leaves out the energy to form the vacancy.", "method": "Plane-wave PAW DFT in our DFT code, on the host's r²SCAN lattice, with the supercell fixed and all atoms free. Forms were relaxed from many starts and joined by climbing-image elastic bands, in r²SCAN at 420 eV, in 108 sites with 3×3×3 k-points. In all it took 7 relaxations and 9 bands in r²SCAN. r²SCAN's barrier is from single points on the deciding structures, at 520 eV with 6×6×6 k-points. It has no spin polarisation. There is no zero-point, thermal, spin–orbit or added dispersion term.", "known_errors": "r²SCAN missed 10 measured activation energies of solutes in Cu and Al by 0.23 eV on average (at worst 0.56 too low). No other host was checked. The search can miss a lower form or path. A second one, with other random starts and twice the effort, moved 3 of 97 barriers by over 0.1 eV. VASP, on the same structures, came within 0.02 eV of 18 r²SCAN barriers of closed-shell defects in hosts with a gap, on average, and 0.11 at worst.", "migration_barrier_eV": {"r2SCAN": 0.72}, "r2SCAN_barrier_is_for_travel": "in all three dimensions", "highest_hop_in_which_the_guest_moves": {"top_over_the_lowest_form_eV": {"r2SCAN": 0.46}, "top_over_its_own_lower_end_in_r2SCAN_as_relaxed_eV": 0.46}, "diffusion_by_thermal_vacancies": {"about": "The activation energy is the formation energy, less the binding (positive if they attract), plus the migration barrier, all in r²SCAN.", "r2SCAN_vacancy_formation_eV": 0.79, "r2SCAN_binding_of_the_lowest_pair_eV": 0.07, "r2SCAN_activation_energy_eV": 1.44}, "directions": {"about": "These are r²SCAN's as relaxed, and those by extent count from form A. Directions and planes are in the conventional cell, and stand for their equivalents, which together may span more dimensions than one path does. All but the lowest had a lighter search, and so are upper bounds.", "r2SCAN_barriers_by_extent_of_travel_eV": {"in all three dimensions": 0.73}}, "path": {"about": "Structures and energies here are r²SCAN's as relaxed, before the final single points, and energies count from form A. A letter stands for all of a form's copies by symmetry, and a hop may be taken either way. Up to five of the lowest forms are listed, with those on the path. Other atoms than those named may lie well off their sites.", "forms": {"A": {"r2SCAN_energy_eV": 0.0, "is": "Zn on a site of Al, with a site of Al empty 2.8 Å from its own. Nearest to the guest are 11 Al at 2.77 to 2.86 Å."}, "B": {"r2SCAN_energy_eV": 0.08, "is": "Zn on a site of Al, with a site of Al empty 4.0 Å from its own. Nearest to the guest are 12 Al at 2.82 Å."}}, "hops": [{"hop": 1, "between": ["A", "A"], "largest_moves": "Al by 2.7 Å", "r2SCAN_energies_along_it_eV": [0.0, 0.15, 0.58, 0.73, 0.64, 0.38, 0.15, 0.0], "is_the_highest": true}, {"hop": 2, "between": ["A", "A"], "largest_moves": "Zn by 2.7 Å", "r2SCAN_energies_along_it_eV": [0.0, 0.11, 0.31, 0.46, 0.45, 0.31, 0.11, 0.0]}], "a_sequence_of_hops_that_repeats": [1, 2], "at_the_highest_saddle": "Nearest to the guest are 11 Al at 2.53 to 2.95 Å."}, "r2SCAN_as_relaxed_by_sites_in_the_supercell_eV": {"108": 0.73}, "structures": {"about": "The cells are the host's r²SCAN ones. The atoms are those within 4.5 Å of the guest, in Å from it, as r²SCAN relaxed them. The saddle needn't lie beside the lowest form.", "space_group": "Fm-3m (225)", "conventional_cell_ang": [[3.992, 0.0, 0.0], [0.0, 3.992, 0.0], [0.0, 0.0, 3.992]], "supercell_ang": [[0.0, 0.0, 11.975], [11.975, 0.0, 0.0], [0.0, 11.975, 0.0]], "lowest_form": ["Zn 0.00 0.00 0.00", "Al -0.01 1.96 1.95", "Al 1.96 -0.01 1.95", "Al -0.01 1.96 -1.96", "Al 1.96 -0.01 -1.96", "Al -2.02 1.96 0.00", "Al 1.96 -2.02 0.00", "Al -2.02 -0.03 1.99", "Al -2.02 -0.03 -1.99", "Al -0.03 -2.02 1.99", "Al -0.03 -2.02 -1.99", "Al -2.02 -2.02 0.00", "Al -0.01 3.94 0.00", "Al 3.94 -0.01 0.00", "Al -0.03 -0.03 3.99", "Al -0.03 -0.03 -3.99", "Al -4.02 -0.03 0.00", "Al -0.03 -4.02 0.00"], "highest_saddle": ["Zn 0.00 0.00 0.00", "Al 1.00 2.10 1.00", "Al -1.96 -1.86 0.05", "Al 0.05 -1.86 -1.96", "Al -1.95 0.16 -1.95", "Al 0.04 -1.87 2.05", "Al 2.05 -1.87 0.04", "Al -1.90 0.17 2.04", "Al 2.04 0.17 -1.90", "Al 0.09 2.15 -1.87", "Al -1.87 2.15 0.09", "Al 2.09 0.02 2.09", "Al 0.04 -3.85 0.04", "Al -3.94 0.16 0.05", "Al 0.05 0.16 -3.94", "Al 0.05 0.16 4.02", "Al 4.02 0.16 0.05", "Al 0.01 4.28 0.01"]}, "warnings_in_any_run_including_those_set_aside": {"cutoff_below_recommended": "The cutoff of 420 eV is below the recommended 500 eV."}, "run_times": ["a stretch of the search, which is many r²SCAN relaxations and elastic bands, in our DFT code (107 atoms): 4,296 s on 16 vCPUs (AMD EPYC).", "r²SCAN single point, at the higher cutoff and on the finer mesh, in our DFT code, 5 runs (107 atoms): 307 to 400 s each on 16 vCPUs (AMD EPYC).", "r²SCAN relaxation and single point of a cell without the pair, in our DFT code, 3 runs (107 to 108 atoms): 491 to 530 s each on 16 vCPUs (AMD EPYC)."]}